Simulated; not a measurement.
{"reaction": "TaFCl4 → TaCl4 + F", "what": "Loss of F from tetrachlorofluorotantalum as a radical, in the gas", "about": "Each species is calculated as one uncharged molecule in vacuum, in its lowest form found, whatever its form in a real solid, liquid or vapour. Molecules are chosen to fill series, and some have never been made.", "series": ["Loss of F from MFCl4 as a radical, in the gas", "Loss of X from TaCl4X as a radical, in the gas", "Loss of F from TaFZ4 as a radical, in the gas", "Loss of F from TaFₙCl₅₋ₙ as a radical, in the gas"], "method": {"program": "The DFT code, in Gaussian basis sets, with all electrons and scalar relativity (X2C).", "structures": "Shapes, conformers and spins were searched with the learned potential OrbMol-v2. The lowest few of each spin were then relaxed in PBE0-D3(BJ), which also gave the harmonic vibrations. That used x2c-TZVPPall on C and H, and the energies' basis on other atoms.", "energies": "Single points on those structures, each with a search for lower electronic states, in x2c-TZVPPall (quadruple zeta from K on) with added diffuse functions, and with no counterpoise correction. Open shells are unrestricted, and so is a singlet where that lowers it. Each species has the spin that is lowest in ωB97M-V, which is the main method. ωB97M(2) is a double hybrid. Its second-order term can fail badly for a partly filled d shell, above all in the first row.", "CCSD(T)": "On restricted Hartree–Fock orbitals, in x2c-TZVPPall, plus MP2's change on going to x2c-QZVPPall with added diffuse functions. Hf to Hg instead have cc-pwCVTZ-PP and cc-pwCVQZ-PP, with core potentials. The valence is correlated, with any shells just under it, and the rest is frozen. It isn't extrapolated to a complete basis.", "thermal_terms": "An ideal gas at 1 bar, of rigid rotors with PBE0-D3(BJ)'s unscaled harmonic vibrations. The entropy of modes under about 100 cm⁻¹ is damped by Grimme's formula. Only one conformer counts, so entropies and free energies of floppy molecules are rough. All the methods share these terms, and the spin–orbit shift.", "charges_and_bond_orders": "Intrinsic charges and spin populations come from the DFT code's own form of intrinsic atomic orbitals, and bond orders are Wiberg–Mayer indices in similar orbitals.", "spin_orbit_coupling": "Its shift is that of self-consistent two-component PBE0, in a triple-zeta basis with spin–orbit core potentials on heavy atoms. A light degenerate radical has its first-order lowering instead, and a free F, Cl or Br atom has its hydride's shift plus that lowering (an atom's from the DFT code's built-in PBE atom)."}, "check_against_measurements": "On 30 measured transition metals' bond enthalpies (nearly all to F, Cl or methyl, and none of them to Zr or Hf), ωB97M-V is off by a mean of 18 kJ/mol (4.8%), and passes the marks that were set beforehand. Its changes between like molecules are 23% off, and 47 of the 49 clear ones have the right sign. The other methods' mean errors are PBE0-D3(BJ) 3.7%, r²SCAN-D4 6.2%, ωB97M(2) 5.3%, CCSD(T) 3.8% on 25. CCSD(T)'s leaves out 1 case with a free Cu atom or opposed spins, withheld by a rule made after this check showed that such values can be far off.", "check_of_the_search": "Of 139 random reactions that were searched again, with 2.5 times the effort and other random starts, 0 of 263 species and 2 of 32 saddles came out over 4 kJ/mol lower. The largest fall in a barrier was 41 kJ/mol (13%). The reaction enthalpies moved by a mean of 0.1 kJ/mol (0.04%). That leaves out 1 whose repeat hadn't ended.", "products_less_reactants": {"enthalpy_at_298_K_kJ_per_mol": {"ωB97M-V": 507.7, "PBE0-D3(BJ)": 504.3, "r²SCAN-D4": 528.9, "ωB97M(2)": 515.9, "CCSD(T)": 518.7}, "agreement": "The 5 values agree on its sign. They span 25 kJ/mol, or 5% of ωB97M-V's.", "its_parts_kJ_per_mol": {"ωB97M-V electronic energy": 515.5, "spin–orbit shift": -4.6, "PBE0-D3(BJ) zero-point energy": -6.9, "heating to 298 K": 3.7}, "PBE0-D3(BJ)_entropy_at_298_K_J_per_mol_K": 145, "ωB97M-V_Gibbs_energy_at_1_bar_kJ_per_mol": {"298 K": 464, "500 K": 435, "700 K": 406}, "D3(BJ)_dispersion's_part_of_PBE0's_value_kJ_per_mol": 4.1}, "the_broken_bond_in_PBE0-D3(BJ)": {"ligand": "F", "distances_Å": {"Ta–F": 1.87}, "bond_order": 0.81, "relaxed_force_constant_N_per_m": 427, "ligand's_intrinsic_charge_e": -0.44, "ligand's_Bader_charge_e": -0.65, "electronic_energy_to_part_the_unrelaxed_fragments_kJ_per_mol": 582, "their_relaxation_afterwards_kJ_per_mol": {"the rest": -70, "the ligand": 0}}, "ceilings_on_the_rate": {"method": "A rough ceiling, as no path was searched: the equilibrium constant, times the rate at which the two products would rejoin if every collision of hard spheres 5 Å across did so, and at most kT/h. A barrier to rejoining, a change of spin or the need to line up makes the real rate lower, perhaps by powers of ten. It's the forward rate alone, in the high-pressure limit, so a small molecule at a reactor's pressure can be far slower, and a surface far faster. The rates aren't checked against measurements, and an error of 10 kJ/mol changes one 8-fold at 300 °C. The methods share their entropies, whose error can be tenfold too, and isn't in the spread.", "200 °C": {"log10_of_the_rate_per_s": {"ωB97M-V": -38.5, "PBE0-D3(BJ)": -38.1, "r²SCAN-D4": -40.8, "ωB97M(2)": -39.4, "CCSD(T)": -39.7}, "spread_across_methods_in_powers_of_ten": 2.7, "in_ωB97M-V": {"set_by": "the products' parting", "ΔH_kJ_per_mol": 508, "log10_of_the_prefactor_of_exp(−ΔH/RT)_per_s": 17.6}}, "300 °C": {"log10_of_the_rate_per_s": {"ωB97M-V": -28.8, "PBE0-D3(BJ)": -28.5, "r²SCAN-D4": -30.7, "ωB97M(2)": -29.5, "CCSD(T)": -29.8}, "spread_across_methods_in_powers_of_ten": 2.2, "in_ωB97M-V": {"set_by": "the products' parting", "ΔH_kJ_per_mol": 508, "log10_of_the_prefactor_of_exp(−ΔH/RT)_per_s": 17.5}}, "400 °C": {"log10_of_the_rate_per_s": {"ωB97M-V": -21.9, "PBE0-D3(BJ)": -21.7, "r²SCAN-D4": -23.6, "ωB97M(2)": -22.6, "CCSD(T)": -22.8}, "spread_across_methods_in_powers_of_ten": 1.9, "in_ωB97M-V": {"set_by": "the products' parting", "ΔH_kJ_per_mol": 508, "log10_of_the_prefactor_of_exp(−ΔH/RT)_per_s": 17.5}}}, "species": [{"species": "TaFCl4", "name": "tetrachlorofluorotantalum", "formula": "Cl4FTa", "spin": "singlet", "starts_relaxed": {"by the learned potential": 16, "by DFT, until clearly higher": 4}, "in_PBE0-D3(BJ)": {"bonds_to_the_centre": [{"ligand": "F", "count": 1, "distances_Å": {"Ta–F": 1.87}, "bond_order": 0.81, "relaxed_force_constant_N_per_m": 427, "ligand's_intrinsic_charge_e": -0.44}, {"ligand": "Cl", "count": 3, "distances_Å": {"Ta–Cl": 2.263}, "bond_order": 1.06, "relaxed_force_constant_N_per_m": 256, "ligand's_intrinsic_charge_e": -0.24}, {"ligand": "Cl", "count": 1, "distances_Å": {"Ta–Cl": 2.314}, "bond_order": 0.97, "relaxed_force_constant_N_per_m": 237, "ligand's_intrinsic_charge_e": -0.33}], "angles_degrees": {"Cl–Ta–Cl": [91, 120], "Cl–Ta–F": [89, 180]}, "centre's_charge_e": {"intrinsic": 1.49, "Bader": 2.73}, "dipole_moment_D": 0.13, "highest_filled_level_eV": -9.35, "orbital_gap_eV": 6.04, "zero_point_energy_kJ_per_mol": 19.5, "entropy_at_298_K_J_per_mol_K": 395, "strongest_harmonic_infrared_bands_[cm⁻¹,km/mol]": [[147, 13], [215, 15], [356, 54], [412, 220], [656, 142]], "atoms_Å": "Ta 0.000 0.000 0.000; F 0.639 0.228 -1.742; Cl -2.104 -0.063 -0.833; Cl -0.791 -0.282 2.156; Cl 1.218 -1.903 0.143; Cl 0.938 1.985 0.551"}}, {"species": "TaCl4", "name": "tantalum tetrachloride", "formula": "Cl4Ta", "spin": "doublet", "⟨S²⟩_in_ωB97M-V": 0.752, "starts_relaxed": {"by the learned potential": 16, "by DFT, until clearly higher": 5}, "in_PBE0-D3(BJ)": {"bonds_to_the_centre": [{"ligand": "Cl", "count": 4, "distances_Å": {"Ta–Cl": 2.266}, "bond_order": 1.06, "relaxed_force_constant_N_per_m": 278, "ligand's_intrinsic_charge_e": -0.29}], "angles_degrees": {"Cl–Ta–Cl": [103, 124]}, "centre's_charge_e": {"intrinsic": 1.15, "Bader": 2.23}, "centre's_intrinsic_spin_population": 0.91, "dipole_moment_D": 0.0, "highest_filled_level_eV": -5.84, "orbital_gap_eV": 2.72, "zero_point_energy_kJ_per_mol": 12.6, "entropy_at_298_K_J_per_mol_K": 382, "strongest_harmonic_infrared_bands_[cm⁻¹,km/mol]": [[107, 7], [392, 58], [406, 204]], "atoms_Å": "Ta 0.000 0.000 0.000; Cl 0.661 -1.938 -0.971; Cl 1.082 1.975 -0.246; Cl 0.254 -0.437 2.209; Cl -1.998 0.399 -0.992"}}, {"species": "F", "name": "fluorine atom", "formula": "F", "smiles": "[F]", "spin": "doublet", "⟨S²⟩_in_ωB97M-V": 0.752}], "run_times": ["search over shapes, conformers and spins, with the learned potential OrbMol-v2, 2 runs (5 to 6 atoms): 15 to 55 s each on 4 vCPUs (AMD EPYC).", "PBE0-D3(BJ) relaxations and vibrations, in the DFT code, 3 runs (1 to 6 atoms): 4 to 1,761 s each on 4 vCPUs (AMD EPYC).", "single points in four functionals, with PBE0's charges and bond orders, in the DFT code, 3 runs (1 to 6 atoms): 3 to 140 s each on 4 vCPUs (AMD EPYC).", "PBE0 single points without and with spin–orbit coupling, in the DFT code, 3 runs (2 to 6 atoms): 3 to 47 s each on 4 vCPUs (AMD EPYC).", "CCSD(T) in a triple-zeta basis, and MP2 in a quadruple-zeta one, in the DFT code, 2 runs (5 to 6 atoms): 40 to 214 s each on 16 vCPUs (AMD EPYC).", "CCSD(T) in a triple-zeta basis, and MP2 in a quadruple-zeta one, in the DFT code (1 atoms): 4 s on 4 vCPUs (AMD EPYC).", "PBE0-D3(BJ) single points of the two unrelaxed fragments, in the DFT code (5 atoms): 37 s on 4 vCPUs (AMD EPYC)."]}